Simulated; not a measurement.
{"subject": "A step of wet etching: the Si–O bond of Si(NH₂)₂(OH)–OSiH₃, attacked in water by HO₂⁻, keeping its O–O bond, with 3 further water molecules", "context": "The cluster is a free molecule that stands for one site of silicon oxynitride, with no lattice to hold it. The etchant is met in the SC-1 clean. Clusters and etchants are crossed systematically, so this needn't be a workable etch, and one step's rate isn't a film's etch rate.", "cluster_smiles": "N[Si:1](N)(O)[O:2][SiH3]", "etchant_smiles": "[O-:3]O", "numbered_atoms": "1 is the centre, 2 leaves it, and 3 or an atom like it attacks. Protons on N, O, S and halogens are free to move, so the names are of the starting forms.", "total_charge": -1, "method": {"search": "A learned potential (OrbMol-v2), with a correction for the solvent that we fitted to DFT, searched at random for the complexes, intermediates and saddles, with protons passing directly or by way of the other molecules. It kept only paths on which the named etchant breaks the named bond, though a water may bind the centre too, and which leave the cluster's other bonds whole. So an attack by another of the molecules, on another bond or on a capping group may be faster. Most of that search ran on a quicker network that we taught to copy the potential, which then refined the lowest. All structures are closed shells, so no path by way of radicals, or of the solid's own electrons and holes, was searched.", "structures_and_vibrations": "B3LYP-D4 in PySCF, in a C-PCM continuum of water with SMD's radii (but at least 2 Å for metals), then converged the lowest candidates, followed each saddle downhill to both its ends by relaxations in short steps, and gave the vibrations, by differences of its forces. Its basis is def2-SVP on H to F, and def2-TZVP on heavier atoms without the main groups' f functions, with diffuse functions on N, chalcogens and halogens. Every structure, vibration and energy here is from DFT or beyond. ", "energies": "Final energies are single points by PySCF, in the def2-TZVPD basis with density fitting, in SMD's continuum of water at 25 °C, with SMD18's radii for Br and I and at least 2 Å for each metal. Elements past Kr have def2's scalar-relativistic core potentials, and there is no other relativity, no spin–orbit coupling and no counterpoise correction. The second continuum is C-PCM, with 1.2 times the van der Waals radii (1.32 Å for H, and at least 2.4 Å for metals) and no surface tensions. The values in a vacuum are on the same structures. There most ions with two or more negative charges don't bind their last electrons, which only the basis holds in. CCSD(T) is a composite estimate of its basis limit in a vacuum, with ωB97M-V's solvation energy added: Hartree–Fock in quadruple zeta, MP2's correlation extrapolated from triple and quadruple zeta (both by PySCF), and Psi4's DLPNO-CCSD(T) less its local MP2 in triple zeta, with its normal cut-offs, but for a tight one on pairs and looser ones on triples. The bases are jun-cc-pV(n+d)Z for H, B to F and Al to Cl, cc-pwCVnZ for the d block, and aug-cc-pwCVnZ less its highest diffuse shell for the heavier p block, with core potentials from Cu on. The d block's outer cores and the heavier p block's d shells are correlated, and other cores are frozen. On 14 small reactions of ours, the local approximation was 0.014 eV (0.6% of their mean size) from canonical CCSD(T) on average, and at most 0.04 eV (3%), and bound every complex a little too weakly.", "charges_and_bond_orders": "Charges, Wiberg's bond orders (both in intrinsic atomic orbitals) and frontier levels are ωB97M-V's in SMD. Atoms are numbered by their lines in that point's own structure, and angles are in degrees.", "free_energies": "A free energy adds to each method's energy the zero-point and thermal terms of a rigid rotor and harmonic oscillator, with Grimme's free-rotor entropy for soft modes, at 1 mol/L. Each state is the lowest arrangement that was found for it, with no symmetry number or entropy of conformers, so values are for one bond. Changes of conformer and of hydrogen bonds, the moves of protons away from an intermediate's centre or within the reactants' and products' complexes, and a metal's uptake of water are all taken to be fast.", "barriers_and_rates": "The barrier is the largest rise in free energy along the path, from the separate reactants, their complex, or any intermediate that is reached before that rise's top. B3LYP-D4, with estimated thermal terms, judges which minima off the path are so reached. But where such a minimum seemed deep enough to raise the barrier, and its way in lay within about 30 kJ/mol of that top, ωB97M-V at 25 °C settles it for all methods. Every method's barrier is along the path that is lowest by ωB97M-V, which needn't be its own lowest. Rates are Eyring's, with no tunnelling or recrossing. The continuum is that of pure water at 25 °C at every temperature, which is a rough stand-in for a hot or concentrated bath, and its own entropy is counted in the energy. Bringing molecules together costs a gas's entropy here, so a barrier from the separate reactants probably grows too fast with temperature, by roughly 15 kJ/mol in 100 K, and these rates give no reliable activation energy."}, "known_errors": "These calculations missed their check against measurements, in every method. On 31 measured rates of molecules in water, ωB97M-V's barriers are 13 kJ/mol (17%) off on average, which is over a hundredfold in rate. It orders 49 of 53 clearly different pairs of molecules' rates rightly, but its differences are about as far off as the measured ones are large. Against 19 etch rates of Si, Ge and their compounds, each taken as one site's barrier, it's 27 kJ/mol (30%) off, and orders only 16 of 21 clear pairs rightly, so it doesn't predict selectivities. Its 22 activation energies are 30 kJ/mol (51%) too low on average. No molecule tested an oxidation, fluoride's attack on Si, or any bond of Si or Ge but Si–O, and nothing tested HfO₂, ZrO₂, a low-k film or any III–V compound but AlN. For Si–O bonds, ωB97M-V's barriers are 13 kJ/mol (19%) too high on average for four methylsiloxanes with H₃O⁺ and OH⁻, but 30 (30%) too low against six etch rates of silica. In our own tests, three new searches in place of the one, with an earlier and less thorough way of following them up, moved 102 barriers by 4 kJ/mol (6%) on average, 13 of them by over 10, and by at most 26. Converging and vibrating the structures again in a triple-zeta basis on every atom moved 21 smaller cases' barriers by 1.2 kJ/mol (1.4%) on average, and by at most 4. The forces leave out the grid's response. Adding it, on a finer grid, moved 34 structures' free energies by 0.3 kJ/mol on average (0.4% of a typical barrier), and by at most 3.", "separate_reactants": {"about": "The zero of every level is the cluster alone at 1 mol/L, and the etchant together with its waters at 1 mol/L, each in the continuum. The etchant's waters are arranged as in a further search, for forms with fewer hydrogen bonds, whose softer vibrations lower the free energy. ", "cluster": {"centre": "Si2", "centre's_charge": 1.85, "centre's_neighbours": [{"atoms": "Si2–O5", "group": "O(Si), which leaves", "length_ang": 1.643, "bond_order": 0.69, "charge": -1.02, "hydrogen_bonds_accepted": 0}, {"atoms": "Si2–N1", "group": "NH₂", "length_ang": 1.702, "bond_order": 0.82, "charge": -1.06, "hydrogen_bonds_accepted": 0, "angle_from_the_leaving_atom": 107}, {"atoms": "Si2–N3", "group": "NH₂", "length_ang": 1.7, "bond_order": 0.83, "charge": -1.06, "hydrogen_bonds_accepted": 0, "angle_from_the_leaving_atom": 117}, {"atoms": "Si2–O4", "group": "OH", "length_ang": 1.658, "bond_order": 0.72, "charge": -0.92, "hydrogen_bonds_accepted": 0, "angle_from_the_leaving_atom": 101}], "highest_filled_eV": -9.888, "lowest_empty_eV": 0.752}, "etchant_with_its_waters": {"molecules": "HO₂⁻ + 3 H₂O", "highest_filled_eV": -8.871, "imaginary_modes_counted_as_real_per_cm": ["54i"]}}, "mechanism": "associative: the centre takes a new group, and the bond breaks afterwards", "lowest_path_found": [{"point": "the reactants' complex", "molecules": "Si₂H₇N₂O₂⁻ + H₂O₂ + 3 H₂O", "free_energy_at_25_C_kJ_per_mol": {"ωB97M-V": 16.0, "PBE0-D3(BJ)": 8.2, "r²SCAN-D4": 5.2, "LC-ωPBE-D3(BJ)": 18.9, "ωB97M-V in C-PCM": 14.2}, "energy_without_thermal_terms_by_ωB97M-V_kJ_per_mol": -69.8, "centre": "Si2", "centre's_charge": 1.8, "centre's_neighbours": [{"atoms": "Si2–O5", "group": "O(Si), which leaves", "length_ang": 1.665, "bond_order": 0.67, "charge": -1.02, "hydrogen_bonds_accepted": 0}, {"atoms": "Si2–N1", "group": "NH₂", "length_ang": 1.746, "bond_order": 0.72, "charge": -1.03, "hydrogen_bonds_accepted": 1, "angle_from_the_leaving_atom": 103}, {"atoms": "Si2–N3", "group": "NH₂", "length_ang": 1.736, "bond_order": 0.74, "charge": -1.03, "hydrogen_bonds_accepted": 1, "angle_from_the_leaving_atom": 112}, {"atoms": "Si2–O4", "group": "O", "length_ang": 1.593, "bond_order": 0.95, "charge": -1.07, "hydrogen_bonds_accepted": 2, "angle_from_the_leaving_atom": 110}]}, {"point": "saddle 1", "what": "Between the two ends of its descents, Si2–O10 forms and H20 moves from O10 to O8.", "unstable_mode_per_cm": "98i", "that_mode_mostly_changes": ["Si2–O10", "O8–H20"], "free_energy_at_25_C_kJ_per_mol": {"ωB97M-V": 57.9, "PBE0-D3(BJ)": 58.2, "r²SCAN-D4": 51.0, "LC-ωPBE-D3(BJ)": 62.5, "ωB97M-V in C-PCM": 58.8}, "energy_without_thermal_terms_by_ωB97M-V_kJ_per_mol": -26.3, "centre": "Si2", "centre's_charge": 1.79, "centre's_neighbours": [{"atoms": "Si2–O5", "group": "O(Si), which leaves", "length_ang": 1.708, "bond_order": 0.6, "charge": -1.04, "hydrogen_bonds_accepted": 0}, {"atoms": "Si2–N1", "group": "NH₂", "length_ang": 1.746, "bond_order": 0.74, "charge": -1.01, "hydrogen_bonds_accepted": 1, "angle_from_the_leaving_atom": 96}, {"atoms": "Si2–N3", "group": "NH₂", "length_ang": 1.738, "bond_order": 0.76, "charge": -1.02, "hydrogen_bonds_accepted": 1, "angle_from_the_leaving_atom": 97}, {"atoms": "Si2–O4", "group": "OH", "length_ang": 1.664, "bond_order": 0.72, "charge": -0.92, "hydrogen_bonds_accepted": 0, "angle_from_the_leaving_atom": 95}, {"atoms": "Si2–O10", "group": "OH₂", "length_ang": 2.161, "bond_order": 0.27, "charge": -0.77, "hydrogen_bonds_accepted": 0, "angle_from_the_leaving_atom": 178}], "other_changing_bonds": [{"atoms": "O8–H20", "length_ang": 1.415, "bond_order": 0.27}, {"atoms": "O10–H20", "length_ang": 1.073, "bond_order": 0.59}]}, {"point": "intermediate 1", "what": "an adduct", "molecules": "Si₂H₉N₂O₃⁻ + H₂O₂ + 2 H₂O", "free_energy_at_25_C_kJ_per_mol": {"ωB97M-V": 25.1, "PBE0-D3(BJ)": 23.1, "r²SCAN-D4": 17.2, "LC-ωPBE-D3(BJ)": 27.6, "ωB97M-V in C-PCM": 24.4}, "energy_without_thermal_terms_by_ωB97M-V_kJ_per_mol": -63.8, "centre": "Si2", "centre's_charge": 1.79, "centre's_neighbours": [{"atoms": "Si2–O5", "group": "O(Si), which leaves", "length_ang": 1.806, "bond_order": 0.49, "charge": -1.02, "hydrogen_bonds_accepted": 1}, {"atoms": "Si2–N1", "group": "NH₂", "length_ang": 1.778, "bond_order": 0.69, "charge": -0.99, "hydrogen_bonds_accepted": 1, "angle_from_the_leaving_atom": 89}, {"atoms": "Si2–N3", "group": "NH₂", "length_ang": 1.774, "bond_order": 0.69, "charge": -0.99, "hydrogen_bonds_accepted": 1, "angle_from_the_leaving_atom": 89}, {"atoms": "Si2–O4", "group": "OH", "length_ang": 1.696, "bond_order": 0.68, "charge": -0.91, "hydrogen_bonds_accepted": 0, "angle_from_the_leaving_atom": 89}, {"atoms": "Si2–O10", "group": "OH", "length_ang": 1.778, "bond_order": 0.56, "charge": -0.98, "hydrogen_bonds_accepted": 0, "angle_from_the_leaving_atom": 178}]}, {"point": "saddle 2", "what": "Between the two ends of its descents, H20 moves from O8 to N3.", "unstable_mode_per_cm": "655i", "that_mode_mostly_changes": ["N3–H20", "O8–H20"], "free_energy_at_25_C_kJ_per_mol": {"ωB97M-V": 36.2, "PBE0-D3(BJ)": 33.7, "r²SCAN-D4": 24.3, "LC-ωPBE-D3(BJ)": 38.0, "ωB97M-V in C-PCM": 32.4}, "energy_without_thermal_terms_by_ωB97M-V_kJ_per_mol": -38.3, "centre": "Si2", "centre's_charge": 1.78, "centre's_neighbours": [{"atoms": "Si2–O5", "group": "O(Si), which leaves", "length_ang": 1.763, "bond_order": 0.54, "charge": -1.05, "hydrogen_bonds_accepted": 0}, {"atoms": "Si2–N1", "group": "NH₂", "length_ang": 1.723, "bond_order": 0.82, "charge": -1.04, "hydrogen_bonds_accepted": 0, "angle_from_the_leaving_atom": 93}, {"atoms": "Si2–N3", "group": "NH₂", "length_ang": 1.813, "bond_order": 0.6, "charge": -0.92, "hydrogen_bonds_accepted": 1, "angle_from_the_leaving_atom": 90}, {"atoms": "Si2–O4", "group": "OH", "length_ang": 1.811, "bond_order": 0.52, "charge": -0.91, "hydrogen_bonds_accepted": 1, "angle_from_the_leaving_atom": 175}, {"atoms": "Si2–O10", "group": "OH", "length_ang": 1.715, "bond_order": 0.64, "charge": -0.88, "hydrogen_bonds_accepted": 1, "angle_from_the_leaving_atom": 89}], "other_changing_bonds": [{"atoms": "N3–H20", "length_ang": 1.359, "bond_order": 0.38}, {"atoms": "O8–H20", "length_ang": 1.164, "bond_order": 0.48}]}, {"point": "intermediate 2", "what": "an adduct", "molecules": "Si₂H₁₀N₂O₃ + HO₂⁻ + 2 H₂O", "free_energy_at_25_C_kJ_per_mol": {"ωB97M-V": 7.4, "PBE0-D3(BJ)": 7.8, "r²SCAN-D4": 0.3, "LC-ωPBE-D3(BJ)": 11.0, "ωB97M-V in C-PCM": 8.2}, "energy_without_thermal_terms_by_ωB97M-V_kJ_per_mol": -81.2, "centre": "Si2", "centre's_charge": 1.8, "centre's_neighbours": [{"atoms": "Si2–O5", "group": "O(Si), which leaves", "length_ang": 1.744, "bond_order": 0.57, "charge": -1.04, "hydrogen_bonds_accepted": 0}, {"atoms": "Si2–N1", "group": "NH₂", "length_ang": 1.744, "bond_order": 0.74, "charge": -1.02, "hydrogen_bonds_accepted": 1, "angle_from_the_leaving_atom": 94}, {"atoms": "Si2–N3", "group": "NH₃", "length_ang": 2.041, "bond_order": 0.38, "charge": -0.77, "hydrogen_bonds_accepted": 0, "angle_from_the_leaving_atom": 176}, {"atoms": "Si2–O4", "group": "OH", "length_ang": 1.689, "bond_order": 0.69, "charge": -0.93, "hydrogen_bonds_accepted": 0, "angle_from_the_leaving_atom": 93}, {"atoms": "Si2–O10", "group": "OH", "length_ang": 1.666, "bond_order": 0.71, "charge": -0.95, "hydrogen_bonds_accepted": 0, "angle_from_the_leaving_atom": 94}]}, {"point": "saddle 3", "what": "Between the two ends of its descents, Si2–O7 forms.", "unstable_mode_per_cm": "126i", "that_mode_mostly_changes": ["Si2–O7"], "free_energy_at_25_C_kJ_per_mol": {"ωB97M-V": 51.4, "PBE0-D3(BJ)": 54.5, "r²SCAN-D4": 40.9, "LC-ωPBE-D3(BJ)": 55.4, "ωB97M-V in C-PCM": 56.5}, "energy_without_thermal_terms_by_ωB97M-V_kJ_per_mol": -40.4, "centre": "Si2", "centre's_charge": 1.78, "centre's_neighbours": [{"atoms": "Si2–O5", "group": "O(Si), which leaves", "length_ang": 1.707, "bond_order": 0.6, "charge": -1.03, "hydrogen_bonds_accepted": 0}, {"atoms": "Si2–N1", "group": "NH₃", "length_ang": 1.985, "bond_order": 0.42, "charge": -0.76, "hydrogen_bonds_accepted": 0, "angle_from_the_leaving_atom": 89}, {"atoms": "Si2–N3", "group": "NH₂", "length_ang": 1.788, "bond_order": 0.68, "charge": -0.99, "hydrogen_bonds_accepted": 1, "angle_from_the_leaving_atom": 106}, {"atoms": "Si2–O4", "group": "OH", "length_ang": 1.737, "bond_order": 0.62, "charge": -0.93, "hydrogen_bonds_accepted": 0, "angle_from_the_leaving_atom": 100}, {"atoms": "Si2–O7", "group": "O(O)", "length_ang": 2.559, "bond_order": 0.15, "charge": -0.56, "hydrogen_bonds_accepted": 2, "angle_from_the_leaving_atom": 171}, {"atoms": "Si2–O10", "group": "OH", "length_ang": 1.716, "bond_order": 0.65, "charge": -0.94, "hydrogen_bonds_accepted": 0, "angle_from_the_leaving_atom": 100}]}, {"point": "intermediate 3", "what": "an adduct", "molecules": "Si₂H₁₁N₂O₅⁻ + 2 H₂O", "free_energy_at_25_C_kJ_per_mol": {"ωB97M-V": 24.8, "PBE0-D3(BJ)": 29.1, "r²SCAN-D4": 15.5, "LC-ωPBE-D3(BJ)": 28.3, "ωB97M-V in C-PCM": 30.9}, "energy_without_thermal_terms_by_ωB97M-V_kJ_per_mol": -70.2, "centre": "Si2", "centre's_charge": 1.75, "centre's_neighbours": [{"atoms": "Si2–O5", "group": "O(Si), which leaves", "length_ang": 1.76, "bond_order": 0.54, "charge": -1.04, "hydrogen_bonds_accepted": 0}, {"atoms": "Si2–N1", "group": "NH₃", "length_ang": 2.007, "bond_order": 0.4, "charge": -0.75, "hydrogen_bonds_accepted": 0, "angle_from_the_leaving_atom": 88}, {"atoms": "Si2–N3", "group": "NH₂", "length_ang": 1.847, "bond_order": 0.59, "charge": -0.98, "hydrogen_bonds_accepted": 1, "angle_from_the_leaving_atom": 96}, {"atoms": "Si2–O4", "group": "OH", "length_ang": 1.75, "bond_order": 0.59, "charge": -0.96, "hydrogen_bonds_accepted": 0, "angle_from_the_leaving_atom": 93}, {"atoms": "Si2–O7", "group": "O(O)", "length_ang": 1.888, "bond_order": 0.46, "charge": -0.56, "hydrogen_bonds_accepted": 1, "angle_from_the_leaving_atom": 173}, {"atoms": "Si2–O10", "group": "OH", "length_ang": 1.772, "bond_order": 0.55, "charge": -0.9, "hydrogen_bonds_accepted": 1, "angle_from_the_leaving_atom": 91}]}, {"point": "saddle 4", "what": "Between the two ends of its descents, Si2–O5 breaks.", "unstable_mode_per_cm": "129i", "that_mode_mostly_changes": ["Si2–O5"], "free_energy_at_25_C_kJ_per_mol": {"ωB97M-V": 61.7, "PBE0-D3(BJ)": 64.5, "r²SCAN-D4": 52.7, "LC-ωPBE-D3(BJ)": 66.8, "ωB97M-V in C-PCM": 64.2}, "energy_without_thermal_terms_by_ωB97M-V_kJ_per_mol": -31.4, "centre": "Si2", "centre's_charge": 1.77, "centre's_neighbours": [{"atoms": "Si2–O5", "group": "O(Si), which leaves", "length_ang": 2.502, "bond_order": 0.15, "charge": -1.07, "hydrogen_bonds_accepted": 1}, {"atoms": "Si2–N1", "group": "NH₃", "length_ang": 1.945, "bond_order": 0.44, "charge": -0.75, "hydrogen_bonds_accepted": 0, "angle_from_the_leaving_atom": 73}, {"atoms": "Si2–N3", "group": "NH₂", "length_ang": 1.781, "bond_order": 0.67, "charge": -1.0, "hydrogen_bonds_accepted": 1, "angle_from_the_leaving_atom": 165}, {"atoms": "Si2–O4", "group": "OH", "length_ang": 1.713, "bond_order": 0.66, "charge": -0.93, "hydrogen_bonds_accepted": 0, "angle_from_the_leaving_atom": 84}, {"atoms": "Si2–O7", "group": "O(O)", "length_ang": 1.796, "bond_order": 0.55, "charge": -0.55, "hydrogen_bonds_accepted": 1, "angle_from_the_leaving_atom": 78}, {"atoms": "Si2–O10", "group": "OH", "length_ang": 1.716, "bond_order": 0.64, "charge": -0.94, "hydrogen_bonds_accepted": 0, "angle_from_the_leaving_atom": 89}]}, {"point": "the products' complex", "molecules": "SiH₆N₂O₃ + SiH₃O⁻ + 3 H₂O", "free_energy_at_25_C_kJ_per_mol": {"ωB97M-V": 23.4, "PBE0-D3(BJ)": 18.8, "r²SCAN-D4": 10.8, "LC-ωPBE-D3(BJ)": 30.6, "ωB97M-V in C-PCM": 16.4}, "energy_without_thermal_terms_by_ωB97M-V_kJ_per_mol": -54.2, "centre": "Si2", "centre's_charge": 1.82, "centre's_neighbours": [{"atoms": "Si2–O5", "group": "O(Si), which leaves", "length_ang": 3.655, "bond_order": 0, "charge": -1.03, "hydrogen_bonds_accepted": 3}, {"atoms": "Si2–N1", "group": "NH₂", "length_ang": 1.702, "bond_order": 0.82, "charge": -1.06, "hydrogen_bonds_accepted": 0}, {"atoms": "Si2–N3", "group": "NH₂", "length_ang": 1.697, "bond_order": 0.84, "charge": -1.06, "hydrogen_bonds_accepted": 0}, {"atoms": "Si2–O4", "group": "OH", "length_ang": 1.627, "bond_order": 0.8, "charge": -0.95, "hydrogen_bonds_accepted": 0}, {"atoms": "Si2–O7", "group": "O(O)", "length_ang": 1.708, "bond_order": 0.61, "charge": -0.56, "hydrogen_bonds_accepted": 1}]}], "barrier": {"at_25_C_kJ_per_mol": {"ωB97M-V": 61.7, "PBE0-D3(BJ)": 64.5, "r²SCAN-D4": 62.5, "LC-ωPBE-D3(BJ)": 66.8, "ωB97M-V in C-PCM": 64.2}, "range_over_the_methods_kJ_per_mol": 5.1, "that_range_as_percent_of_ωB97M-V's_barrier": 8, "by_ωB97M-V_it_runs": "from the separate reactants to saddle 4", "its_parts_by_ωB97M-V_kJ_per_mol": {"energy_in_a_vacuum": -84.5, "the_continuum": 53.1, "zero_point_energy": 25.2, "thermal_enthalpy": -10.2, "minus_T_times_entropy": 78.0}, "the_same_rise_by_the_structures'_B3LYP-D4_kJ_per_mol": 82.6}, "rates": [{"celsius": 25, "barrier_by_ωB97M-V_kJ_per_mol": 61.7, "log10_of_the_rate_per_second_with_1_mol_per_L_of_etchant": {"ωB97M-V": 2.0, "PBE0-D3(BJ)": 1.5, "r²SCAN-D4": 1.8, "LC-ωPBE-D3(BJ)": 1.1, "ωB97M-V in C-PCM": 1.5}, "log10_of_the_dilute_rate_constant_from_the_separate_reactants_by_ωB97M-V_L_per_mol_s": 2.0}, {"celsius": 80, "barrier_by_ωB97M-V_kJ_per_mol": 75.1, "log10_of_the_rate_per_second_with_1_mol_per_L_of_etchant": {"ωB97M-V": 1.8, "PBE0-D3(BJ)": 1.3, "r²SCAN-D4": 3.1, "LC-ωPBE-D3(BJ)": 1.0, "ωB97M-V in C-PCM": 1.4}}], "another_path": {"mechanism": "associative: the centre takes a new group, and the bond breaks afterwards", "points": ["the reactants' complex", {"point": "saddle 5", "what": "Between the two ends of its descents, Si2–O7 forms.", "unstable_mode_per_cm": "53i", "that_mode_mostly_changes": ["Si2–O7"], "free_energy_at_25_C_kJ_per_mol": {"ωB97M-V": 42.4, "PBE0-D3(BJ)": 43.6, "r²SCAN-D4": 35.1, "LC-ωPBE-D3(BJ)": 49.5, "ωB97M-V in C-PCM": 41.1}, "energy_without_thermal_terms_by_ωB97M-V_kJ_per_mol": -26.7, "centre": "Si2", "centre's_charge": 1.83, "centre's_neighbours": [{"atoms": "Si2–O5", "group": "O(Si), which leaves", "length_ang": 1.655, "bond_order": 0.68, "charge": -1.02, "hydrogen_bonds_accepted": 0}, {"atoms": "Si2–N1", "group": "NH₂", "length_ang": 1.712, "bond_order": 0.8, "charge": -1.06, "hydrogen_bonds_accepted": 0, "angle_from_the_leaving_atom": 105}, {"atoms": "Si2–N3", "group": "NH₂", "length_ang": 1.741, "bond_order": 0.73, "charge": -1.02, "hydrogen_bonds_accepted": 1, "angle_from_the_leaving_atom": 103}, {"atoms": "Si2–O4", "group": "OH", "length_ang": 1.646, "bond_order": 0.74, "charge": -0.94, "hydrogen_bonds_accepted": 0, "angle_from_the_leaving_atom": 104}, {"atoms": "Si2–O7", "group": "O(O)", "length_ang": 2.84, "bond_order": 0.08, "charge": -0.58, "hydrogen_bonds_accepted": 2, "angle_from_the_leaving_atom": 176}]}, {"point": "intermediate 4", "what": "an adduct", "molecules": "Si₂H₉N₂O₄⁻ + 3 H₂O", "free_energy_at_25_C_kJ_per_mol": {"ωB97M-V": 19.5, "PBE0-D3(BJ)": 20.4, "r²SCAN-D4": 14.1, "LC-ωPBE-D3(BJ)": 24.4, "ωB97M-V in C-PCM": 17.6}, "energy_without_thermal_terms_by_ωB97M-V_kJ_per_mol": -72.7, "centre": "Si2", "centre's_charge": 1.77, "centre's_neighbours": [{"atoms": "Si2–O5", "group": "O(Si), which leaves", "length_ang": 1.756, "bond_order": 0.55, "charge": -1.04, "hydrogen_bonds_accepted": 0}, {"atoms": "Si2–N1", "group": "NH₂", "length_ang": 1.764, "bond_order": 0.72, "charge": -1.0, "hydrogen_bonds_accepted": 1, "angle_from_the_leaving_atom": 93}, {"atoms": "Si2–N3", "group": "NH₂", "length_ang": 1.756, "bond_order": 0.72, "charge": -1.0, "hydrogen_bonds_accepted": 1, "angle_from_the_leaving_atom": 93}, {"atoms": "Si2–O4", "group": "OH", "length_ang": 1.7, "bond_order": 0.67, "charge": -0.92, "hydrogen_bonds_accepted": 0, "angle_from_the_leaving_atom": 92}, {"atoms": "Si2–O7", "group": "O(O)", "length_ang": 1.858, "bond_order": 0.46, "charge": -0.55, "hydrogen_bonds_accepted": 1, "angle_from_the_leaving_atom": 176}]}, {"point": "saddle 6", "what": "Between the two ends of its descents, Si2–O5 breaks.", "unstable_mode_per_cm": "95i", "that_mode_mostly_changes": ["Si2–O5"], "free_energy_at_25_C_kJ_per_mol": {"ωB97M-V": 63.9, "PBE0-D3(BJ)": 63.9, "r²SCAN-D4": 56.9, "LC-ωPBE-D3(BJ)": 70.8, "ωB97M-V in C-PCM": 60.2}, "energy_without_thermal_terms_by_ωB97M-V_kJ_per_mol": -18.6, "centre": "Si2", "centre's_charge": 1.8, "centre's_neighbours": [{"atoms": "Si2–O5", "group": "O(Si), which leaves", "length_ang": 2.489, "bond_order": 0.15, "charge": -1.03, "hydrogen_bonds_accepted": 2}, {"atoms": "Si2–N1", "group": "NH₂", "length_ang": 1.704, "bond_order": 0.83, "charge": -1.04, "hydrogen_bonds_accepted": 0, "angle_from_the_leaving_atom": 83}, {"atoms": "Si2–N3", "group": "NH₂", "length_ang": 1.726, "bond_order": 0.77, "charge": -1.01, "hydrogen_bonds_accepted": 1, "angle_from_the_leaving_atom": 78}, {"atoms": "Si2–O4", "group": "OH", "length_ang": 1.673, "bond_order": 0.69, "charge": -0.93, "hydrogen_bonds_accepted": 0, "angle_from_the_leaving_atom": 173}, {"atoms": "Si2–O7", "group": "O(O)", "length_ang": 1.711, "bond_order": 0.63, "charge": -0.55, "hydrogen_bonds_accepted": 1, "angle_from_the_leaving_atom": 79}]}, "the products' complex"], "barrier_at_25_C_kJ_per_mol": {"ωB97M-V": 63.9, "PBE0-D3(BJ)": 63.9, "r²SCAN-D4": 66.7, "LC-ωPBE-D3(BJ)": 70.8, "ωB97M-V in C-PCM": 60.2}}, "other_minima": [{"point": "intermediate 5", "what": "an adduct", "molecules": "Si₂H₁₁N₂O₅⁻ + 2 H₂O", "free_energy_at_25_C_kJ_per_mol": {"ωB97M-V": 1.8, "PBE0-D3(BJ)": 7.9, "r²SCAN-D4": -9.8, "LC-ωPBE-D3(BJ)": 4.8, "ωB97M-V in C-PCM": 14.6}, "energy_without_thermal_terms_by_ωB97M-V_kJ_per_mol": -96.4, "centre": "Si2", "centre's_charge": 1.78, "centre's_neighbours": [{"atoms": "Si2–O5", "group": "O(Si), which leaves", "length_ang": 1.742, "bond_order": 0.56, "charge": -1.04, "hydrogen_bonds_accepted": 0}, {"atoms": "Si2–N1", "group": "NH₃", "length_ang": 1.98, "bond_order": 0.42, "charge": -0.75, "hydrogen_bonds_accepted": 0, "angle_from_the_leaving_atom": 90}, {"atoms": "Si2–N3", "group": "NH₃", "length_ang": 1.998, "bond_order": 0.4, "charge": -0.75, "hydrogen_bonds_accepted": 0, "angle_from_the_leaving_atom": 89}, {"atoms": "Si2–O4", "group": "OH", "length_ang": 1.728, "bond_order": 0.61, "charge": -0.99, "hydrogen_bonds_accepted": 0, "angle_from_the_leaving_atom": 93}, {"atoms": "Si2–O7", "group": "O(O)", "length_ang": 1.803, "bond_order": 0.54, "charge": -0.59, "hydrogen_bonds_accepted": 1, "angle_from_the_leaving_atom": 175}, {"atoms": "Si2–O10", "group": "OH", "length_ang": 1.75, "bond_order": 0.58, "charge": -0.96, "hydrogen_bonds_accepted": 0, "angle_from_the_leaving_atom": 89}]}], "ways_into_side_wells": [{"from": "intermediate 3", "to": "intermediate 5", "point": "saddle 7", "what": "Between the two ends of its descents, H20 moves from O8 to N3.", "unstable_mode_per_cm": "713i", "that_mode_mostly_changes": ["N3–H20", "O8–H20"], "free_energy_at_25_C_kJ_per_mol": {"ωB97M-V": 23.0, "PBE0-D3(BJ)": 25.6, "r²SCAN-D4": 8.1, "LC-ωPBE-D3(BJ)": 25.2, "ωB97M-V in C-PCM": 29.3}, "energy_without_thermal_terms_by_ωB97M-V_kJ_per_mol": -67.1, "note": "By ωB97M-V, with the thermal terms, it lies under a neighbouring minimum, and so is no barrier from that side.", "centre": "Si2", "centre's_charge": 1.75, "centre's_neighbours": [{"atoms": "Si2–O5", "group": "O(Si), which leaves", "length_ang": 1.757, "bond_order": 0.54, "charge": -1.04, "hydrogen_bonds_accepted": 0}, {"atoms": "Si2–N1", "group": "NH₃", "length_ang": 2.02, "bond_order": 0.4, "charge": -0.75, "hydrogen_bonds_accepted": 0, "angle_from_the_leaving_atom": 85}, {"atoms": "Si2–N3", "group": "NH₂", "length_ang": 1.864, "bond_order": 0.55, "charge": -0.92, "hydrogen_bonds_accepted": 1, "angle_from_the_leaving_atom": 96}, {"atoms": "Si2–O4", "group": "OH", "length_ang": 1.759, "bond_order": 0.58, "charge": -0.94, "hydrogen_bonds_accepted": 0, "angle_from_the_leaving_atom": 95}, {"atoms": "Si2–O7", "group": "O(O)", "length_ang": 1.867, "bond_order": 0.47, "charge": -0.57, "hydrogen_bonds_accepted": 1, "angle_from_the_leaving_atom": 170}, {"atoms": "Si2–O10", "group": "OH", "length_ang": 1.754, "bond_order": 0.59, "charge": -0.95, "hydrogen_bonds_accepted": 0, "angle_from_the_leaving_atom": 91}], "other_changing_bonds": [{"atoms": "N3–H20", "length_ang": 1.349, "bond_order": 0.38}, {"atoms": "O8–H20", "length_ang": 1.155, "bond_order": 0.48}]}], "net_reaction": {"about": "That bond's reaction with the neutral reagent, between separate molecules in the continuum with no explicit water, each at 1 mol/L but for water, which is pure. Against eight measured equilibria, ωB97M-V's net reactions are 28 kJ/mol (109%) too favourable for the four in which HF replaces a borate's OH, and 6 (47%) off on average for the rest.", "smiles": "N[Si](N)(O)O[SiH3] + OO >> N[Si](N)(O)OO + O[SiH3]", "free_energy_at_25_C_kJ_per_mol": {"ωB97M-V": 24.3, "PBE0-D3(BJ)": 26.3, "r²SCAN-D4": 21.8, "LC-ωPBE-D3(BJ)": 28.0, "CCSD(T)": 26.0, "ωB97M-V in C-PCM": 25.0}, "energy_without_thermal_terms_by_ωB97M-V_kJ_per_mol": 28.2}, "other_saddles_or_held_points": {"about": "These are the structures' own B3LYP-D4 energies, with no thermal terms, above the reactants' complex. None is on the paths above.", "list": [{"between": ["the products' complex", "intermediate 5"], "is_a_saddle": true, "energy_kJ_per_mol": 65.5, "changing_bonds_ang": ["Si–O 2.66"]}]}, "starts_in_the_search": 9125, "series": ["Si–OSiH₃, with OH or NH₂ on the centre, in which what changes is the number of NH₂ groups on the centre", "Si(NH₂)₂(OH)–OSiH₃ with each etchant"], "structures_ang": {"the separate cluster": ["N 0.724 0.107 1.628", "Si -0.572 0.125 0.525", "N -0.948 1.754 0.217", "O -1.983 -0.631 0.955", "O -0.111 -0.798 -0.753", "Si 1.092 -1.103 -1.828", "H 1.263 -0.742 1.788", "H 0.705 0.691 2.461", "H -1.824 2.013 -0.232", "H -0.217 2.435 0.027", "H -2.483 -0.242 1.688", "H 0.589 -2.088 -2.815", "H 2.276 -1.665 -1.131", "H 1.488 0.143 -2.530"], "the reactants' complex": ["N 1.047 1.180 0.639", "Si 0.679 -0.525 0.552", "N 2.095 -1.305 -0.081", "O -0.584 -0.889 -0.348", "O 0.400 -0.942 2.140", "Si -0.802 -1.469 3.125", "O -0.922 -0.130 -2.760", "O -0.138 1.082 -2.863", "O -1.061 2.436 -0.727", "O -2.815 0.422 0.170", "O 2.507 0.173 -2.511", "H 1.805 1.511 0.042", "H 1.183 1.564 1.574", "H 2.960 -1.204 0.452", "H 1.991 -2.283 -0.352", "H -0.731 -0.457 -1.799", "H -1.537 -2.605 2.515", "H -1.766 -0.376 3.410", "H -0.190 -1.916 4.400", "H -0.512 1.661 -2.135", "H -0.319 2.063 -0.171", "H -1.827 1.878 -0.464", "H -3.484 0.107 -0.455", "H -1.998 -0.139 -0.012", "H 1.606 0.536 -2.651", "H 2.416 -0.373 -1.690"], "saddle 1": ["N 1.408 1.686 0.157", "Si 0.005 0.736 -0.266", "N -1.626 1.295 -0.051", "O 0.238 -0.909 -0.357", "O 0.106 1.002 -1.950", "Si 0.273 0.045 -3.259", "O -0.475 -2.540 1.769", "O -1.342 -1.607 2.495", "O 3.533 -0.153 0.324", "O -0.120 0.466 1.874", "O -3.195 -1.034 0.601", "H 1.698 2.348 -0.561", "H 1.422 2.153 1.063", "H -1.867 1.738 0.833", "H -2.004 1.838 -0.825", "H 0.073 -1.471 0.429", "H 0.255 0.912 -4.466", "H -0.834 -0.940 -3.385", "H 1.559 -0.702 -3.249", "H -0.681 -0.395 2.181", "H 0.224 -2.742 2.414", "H 3.124 -1.007 0.118", "H 0.755 0.343 2.273", "H 2.780 0.498 0.259", "H -2.731 -0.234 0.253", "H -2.578 -1.326 1.326"], "intermediate 1": ["N -1.424 -0.476 1.376", "Si -1.253 -0.344 -0.389", "N -0.376 1.093 -0.949", "O -1.813 -1.553 -1.439", "O 0.316 -1.231 -0.275", "Si 0.847 -2.607 -0.964", "O 0.007 1.606 2.295", "O -0.307 2.612 1.296", "O 2.133 0.157 1.204", "O -2.818 0.485 -0.548", "O 3.233 1.773 -0.724", "H -0.934 -1.257 1.811", "H -2.379 -0.445 1.729", "H -0.887 1.700 -1.588", "H 0.566 0.944 -1.306", "H -2.716 -1.388 -1.742", "H 2.245 -2.832 -0.501", "H 0.054 -3.804 -0.572", "H 0.879 -2.546 -2.451", "H -0.260 2.085 0.421", "H -0.605 0.822 2.030", "H 1.512 -0.397 0.665", "H -2.879 1.308 -0.045", "H 1.519 0.742 1.699", "H 2.513 2.354 -1.009", "H 2.826 1.201 -0.024"], "saddle 2": ["N -2.688 0.441 1.099", "Si -1.055 0.252 0.580", "N -0.536 -1.016 -0.607", "O -1.329 1.284 -0.883", "O -0.672 -0.833 1.915", "Si -0.022 -0.615 3.386", "O 0.847 1.132 -2.440", "O 1.397 -0.131 -1.960", "O 2.742 0.424 0.393", "O 0.180 1.308 1.128", "O 1.461 -1.699 -4.173", "H -3.061 -0.042 1.909", "H -3.400 0.916 0.553", "H -0.338 -1.917 -0.170", "H -1.240 -1.176 -1.331", "H -1.674 2.168 -0.695", "H -0.601 0.553 4.109", "H -0.294 -1.826 4.209", "H 1.455 -0.432 3.350", "H 0.534 -0.592 -1.331", "H 1.914 0.721 0.830", "H 2.420 0.222 -0.516", "H 0.249 2.114 0.597", "H 0.025 1.260 -1.877", "H 1.468 -1.112 -3.372", "H 2.217 -1.404 -4.701"], "intermediate 2": ["N 0.715 1.490 -1.252", "Si -0.772 0.578 -1.249", "N 0.307 -0.997 -1.971", "O -1.693 0.335 -2.643", "O -1.735 1.938 -0.737", "Si -2.369 2.319 0.714", "O 1.658 -2.340 0.304", "O 0.778 -1.696 1.282", "O 1.908 0.756 1.292", "O -1.146 -0.349 0.084", "O 1.518 -2.644 3.614", "H 1.492 1.223 -1.853", "H 1.530 1.091 0.444", "H 0.827 -0.777 -2.825", "H -0.332 -1.759 -2.213", "H -2.416 0.976 -2.704", "H -3.495 1.428 1.105", "H -1.362 2.294 1.809", "H -2.908 3.704 0.630", "H 0.972 -1.390 -1.288", "H 1.519 -0.160 1.354", "H 1.288 -3.235 0.234", "H -0.426 -0.923 0.487", "H 0.628 2.503 -1.228", "H 1.246 -2.268 2.717", "H 2.267 -2.099 3.894"], "saddle 3": ["N -1.471 -0.573 1.124", "Si -0.064 -0.453 -0.270", "N 1.139 -0.729 1.023", "O 1.245 -0.132 -1.366", "O -0.523 -2.006 -0.811", "Si 0.215 -3.076 -1.795", "O 0.230 1.911 0.664", "O 1.460 1.866 1.449", "O -1.596 2.155 2.443", "O -1.203 0.501 -1.128", "O 0.411 3.068 -1.626", "H -1.348 -1.359 1.768", "H -2.381 -0.702 0.675", "H 2.013 -1.124 0.677", "H 0.842 -1.284 1.825", "H 0.951 0.144 -2.243", "H 1.588 -3.411 -1.331", "H -0.589 -4.325 -1.798", "H 0.309 -2.586 -3.196", "H 1.555 0.859 1.466", "H -1.143 2.223 3.296", "H -0.848 2.123 1.741", "H -0.829 1.327 -1.474", "H -1.543 0.285 1.691", "H 0.437 2.649 -0.697", "H 1.141 2.651 -2.107"], "intermediate 3": ["N -0.551 -0.374 1.263", "Si 0.244 -0.200 -0.571", "N 1.880 -0.523 0.223", "O 0.941 -0.012 -2.166", "O -0.164 -1.887 -0.858", "Si 0.671 -3.274 -0.840", "O 0.456 1.637 -0.188", "O 1.777 1.996 0.336", "O -1.050 2.964 1.549", "O -1.381 0.310 -1.061", "O -3.246 1.667 0.355", "H -0.428 -1.313 1.648", "H -1.557 -0.189 1.251", "H 2.574 -0.911 -0.413", "H 1.896 -1.082 1.076", "H 1.216 0.901 -2.316", "H 1.084 -3.681 0.535", "H -0.192 -4.360 -1.381", "H 1.908 -3.230 -1.671", "H 2.129 1.030 0.445", "H -0.939 3.902 1.337", "H -0.484 2.476 0.881", "H -1.397 0.485 -2.011", "H -0.141 0.284 1.931", "H -2.620 1.152 -0.218", "H -2.628 2.233 0.865"], "saddle 4": ["N 0.241 1.405 0.324", "Si -0.663 -0.235 -0.201", "N -0.905 0.227 -1.904", "O -1.316 -1.808 -0.009", "O 0.274 -0.621 2.086", "Si -0.620 -1.307 3.234", "O 0.978 -0.868 -0.567", "O 1.451 -1.915 0.316", "O 0.771 2.140 -2.926", "O -2.039 0.486 0.526", "O 2.895 0.607 -1.876", "H 0.526 1.243 1.297", "H -0.368 2.226 0.294", "H -0.705 -0.534 -2.556", "H -1.858 0.537 -2.095", "H -0.641 -2.500 -0.049", "H -2.043 -0.847 3.251", "H -0.091 -1.020 4.607", "H -0.673 -2.801 3.130", "H 1.114 -1.524 1.204", "H 0.626 2.958 -2.428", "H 0.119 1.473 -2.530", "H -2.708 -0.168 0.768", "H 1.078 1.607 -0.228", "H 2.297 0.010 -1.368", "H 2.262 1.228 -2.300"], "the products' complex": ["N 0.000 -0.920 2.510", "Si 1.309 -0.542 1.491", "N 2.750 -1.068 2.216", "O 1.352 -1.113 -0.032", "O -0.528 -0.486 -1.669", "Si -0.712 -1.234 -3.088", "O 1.090 1.152 1.437", "O 1.956 1.776 0.453", "O -1.527 2.204 1.039", "O -2.500 -0.199 0.058", "O 0.077 2.065 -1.406", "H -0.027 -1.815 2.991", "H -0.938 -0.580 2.309", "H 3.580 -1.249 1.657", "H 2.990 -0.800 3.167", "H 0.605 -0.874 -0.684", "H 0.230 -2.384 -3.253", "H -2.091 -1.789 -3.263", "H -0.474 -0.324 -4.250", "H 1.314 1.909 -0.311", "H -1.957 1.371 0.728", "H -0.634 1.910 1.311", "H -1.783 -0.342 -0.634", "H -3.325 -0.123 -0.443", "H -0.599 2.352 -0.760", "H -0.159 1.101 -1.575"], "saddle 5": ["N 1.588 -1.293 -0.001", "Si 0.908 0.148 0.625", "N -0.564 0.020 1.545", "O 0.840 1.355 -0.493", "O 2.008 0.701 1.732", "Si 3.324 1.671 1.866", "O -0.997 -0.630 -1.332", "O -1.389 0.687 -1.854", "O -2.547 1.635 0.454", "O 0.339 -1.637 -3.324", "O -3.052 -1.767 -0.213", "H 2.040 -1.926 0.656", "H 1.058 -1.815 -0.694", "H -1.099 -0.833 1.382", "H -3.385 1.207 0.684", "H 0.091 1.274 -1.133", "H 2.934 3.100 1.764", "H 4.316 1.369 0.802", "H 3.941 1.429 3.191", "H -0.443 0.139 2.552", "H -1.953 1.046 -1.123", "H -1.846 1.102 0.933", "H -0.207 -1.247 -2.560", "H -0.314 -1.932 -3.973", "H -2.267 -1.323 -0.679", "H -3.324 -2.482 -0.805"], "intermediate 4": ["N -0.456 0.692 -1.351", "Si -0.204 1.107 0.345", "N 0.589 -0.028 1.425", "O -0.492 2.682 0.919", "O -1.815 0.574 0.797", "Si -2.738 -0.758 0.732", "O 1.447 1.738 -0.227", "O 2.186 2.384 0.844", "O 3.139 -0.274 -1.054", "O 1.467 -2.316 0.070", "O -0.230 -1.969 -2.110", "H -1.413 0.829 -1.673", "H 0.171 1.133 -2.023", "H 1.517 0.244 1.745", "H 0.043 -0.343 2.225", "H -1.313 2.752 1.425", "H -3.110 -1.113 -0.667", "H -3.995 -0.523 1.491", "H -2.057 -1.943 1.325", "H 1.505 2.986 1.206", "H 2.556 0.472 -0.770", "H 2.673 -1.065 -0.707", "H 0.868 -2.362 -0.709", "H 1.103 -1.541 0.585", "H -0.326 -1.013 -1.816", "H -1.118 -2.346 -2.026"], "saddle 6": ["N -0.710 -1.499 2.004", "Si 0.059 -0.136 1.330", "N 1.561 -0.228 0.485", "O 0.607 0.741 2.646", "O -0.638 -1.198 -0.810", "Si -0.700 -2.771 -1.161", "O -1.017 1.040 0.707", "O -2.165 0.577 -0.046", "O 1.951 2.043 -1.168", "O 0.291 0.388 -2.814", "O -0.277 3.498 -0.239", "H -1.378 -2.071 1.498", "H -0.902 -1.496 3.004", "H 2.384 -0.270 1.087", "H 1.627 -0.933 -0.245", "H -0.064 1.029 3.281", "H -1.706 -3.509 -0.334", "H -1.063 -3.017 -2.590", "H 0.612 -3.451 -0.930", "H -1.732 -0.219 -0.530", "H 1.260 2.674 -0.871", "H 1.855 1.280 -0.537", "H -0.041 -0.197 -2.085", "H 0.890 1.014 -2.356", "H -0.591 2.644 0.146", "H -0.110 4.069 0.526"], "intermediate 5": ["N -1.318 0.197 0.834", "Si -0.016 -0.306 -0.570", "N 1.295 -0.828 -1.984", "O 1.062 -0.899 0.645", "O -0.791 -1.856 -0.754", "Si -0.543 -3.304 -0.063", "O 0.711 1.342 -0.503", "O 1.746 1.562 0.524", "O -0.832 3.491 -0.127", "O -1.064 0.334 -1.816", "O 0.211 2.272 2.438", "H -2.177 0.585 0.437", "H -0.925 0.904 1.473", "H 0.828 -1.078 -2.859", "H 1.870 -1.626 -1.704", "H 1.600 -0.104 0.888", "H 0.824 -3.842 -0.310", "H -0.770 -3.292 1.410", "H -1.512 -4.269 -0.651", "H 1.935 -0.058 -2.194", "H -0.271 2.684 -0.306", "H -0.841 3.537 0.841", "H -0.881 1.261 -2.014", "H -1.589 -0.606 1.406", "H 0.561 1.902 3.261", "H 0.888 1.999 1.701"], "saddle 7": ["N -0.917 0.016 1.240", "Si -0.012 -0.457 -0.503", "N 1.507 -0.810 0.517", "O 0.903 -0.909 -1.936", "O -0.751 -2.036 -0.284", "Si -0.487 -3.407 -1.113", "O 0.524 1.330 -0.553", "O 1.776 1.579 0.168", "O -1.187 3.239 0.212", "O -1.423 0.106 -1.380", "O 0.629 2.634 2.378", "H -1.869 0.334 1.048", "H -0.450 0.770 1.756", "H 2.152 -1.449 0.053", "H 1.347 -1.170 1.457", "H 0.410 -0.696 -2.738", "H 0.925 -3.879 -1.046", "H -1.330 -4.476 -0.506", "H -0.867 -3.322 -2.551", "H 1.914 0.475 0.476", "H -0.960 4.042 -0.278", "H -0.548 2.543 -0.117", "H -1.334 1.016 -1.693", "H -0.996 -0.789 1.865", "H -0.116 3.053 1.907", "H 1.160 2.262 1.622"]}, "run_times": ["search by a learned potential (OrbMol-v2) plus a model of solvation (26 atoms): 682 s on 32 vCPUs (AMD EPYC).", "convergence of saddles, with the descents to their ends, by B3LYP-D4 in C-PCM water, in PySCF, 8 runs (26 atoms): 352 to 887 s each on 8 vCPUs (AMD EPYC, Intel Xeon).", "relaxation of the lowest candidates by B3LYP-D4 in C-PCM water, in PySCF, 7 runs (26 atoms): 343 to 555 s each on 8 vCPUs (AMD EPYC, Intel Xeon).", "vibrations by B3LYP-D4 in C-PCM water, in PySCF, 15 runs (14 to 26 atoms): 98 to 1,207 s each on 16 vCPUs (AMD EPYC, Intel Xeon).", "def2-TZVPD single points in PySCF, in four functionals in SMD water, and in ωB97M-V also in C-PCM and a vacuum, 21 runs (4 to 26 atoms): 22 to 1,179 s each on 4 vCPUs (AMD EPYC, Intel Xeon).", "search by a learned potential (OrbMol-v2) plus a model of solvation, 4 runs (12 to 14 atoms): 49 to 329 s each on 16 vCPUs (AMD EPYC).", "relaxation of the lowest candidates by B3LYP-D4 in C-PCM water, in PySCF, 6 runs (4 to 14 atoms): 17 to 174 s each on 4 vCPUs (AMD EPYC).", "vibrations by B3LYP-D4 in C-PCM water, in PySCF, 5 runs (4 to 12 atoms): 13 to 200 s each on 4 vCPUs (AMD EPYC).", "search by a learned potential (OrbMol-v2) plus a model of solvation, with no result as it stopped with an error: 42 s on 16 vCPUs (Intel Xeon).", "search by a learned potential (OrbMol-v2) plus a model of solvation, 2 runs (4 to 6 atoms): 18 to 60 s each on 4 vCPUs (AMD EPYC)."]}